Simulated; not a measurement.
{"formula": "ScHfPSe", "space_group": "R3m", "property": "relaxed structure and formation energy", "method": {"name": "r²SCAN", "program": "dft", "known_error": "On compounds other than oxides and halides in our tests, it missed measured formation enthalpies by 0.06 eV per atom and volumes by 1.6% on average. Its competing phases and elements may have used any of our builds. Put on one zero, their energies agreed within 0.13 meV per atom in nine of ten, but about one magnetic run in fifty ended in another state."}, "notes": ["A learned potential took the relaxation's first steps, and DFT finished it. No distortion of lower symmetry was looked for, except any that an order of spins or orbitals brings, so the crystal may be unstable against one.", "The values with spin–orbit coupling rest on a further run, with no atom moved. All the others leave it out.", "The hull is built from a list of measured and predicted phases of these elements, in the same method. Most of those were relaxed by a learned potential and then loosely by DFT, which in a few left the potential's cell as it was.", "In our tests the cohesive energies of 22 transition metals missed by 0.4 eV per atom on average, and a compound carries its elements' errors in proportion.", "The states at the Fermi level are averaged over about 0.1 eV.", "Our list of phases has no other structure of this formula, so none was compared."], "structure": {"cell": {"a": 3.7, "c": 19.572}, "sites": [["Sc", "3a", 0, 0, 0], ["Hf", "3a", 0, 0, 0.1898], ["P", "3a", 0, 0, 0.5933], ["Se", "3a", 0, 0, 0.7649]], "relaxed_in": "r²SCAN", "before_relaxation": {"source": "a calculated one from the Alexandria database", "space_group": "R3m", "cell": {"a": 3.7, "c": 19.663}, "sites": [["Sc", "3a", 0, 0, 0], ["Hf", "3a", 0, 0, 0.1894], ["P", "3a", 0, 0, 0.5936], ["Se", "3a", 0, 0, 0.7645]]}}, "values": {"formation_energy_eV_per_atom": -1.563, "energy_above_hull_meV_per_atom": 101, "cohesive_energy_eV_per_atom": 5.64, "band_gap_eV": 0.0, "states_at_fermi_level_per_eV_per_atom": 0.2, "unenhanced_sommerfeld_coefficient_mJ_per_K2_per_mol_of_atoms": 0.48, "density_g_per_cm3": 7.16, "volume_Å3_per_atom": 19.34, "magnetic_order": "none", "formation_energy_with_spin_orbit_eV_per_atom": -1.56, "band_gap_with_spin_orbit_eV": 0.0, "states_at_fermi_level_with_spin_orbit_per_eV_per_atom": 0.19, "dimensions_of_bonding": 3, "is_polar": true, "nearest_neighbours_Å": {"Hf–P": 2.54, "Sc–P": 2.57, "Hf–Se": 2.79}, "neighbours": {"Sc": "3 P at 2.57 Å, 3 Se at 2.87 Å, 4 Hf (3 at 3.53 and 1 at 3.72 Å) and 6 Sc at 3.70 Å [ScP₃Se₃ trigonal prism]", "Hf": "3 P at 2.54 Å, 3 Se at 2.79 Å, 4 Sc (3 at 3.53 and 1 at 3.72 Å) and 6 Hf at 3.70 Å [HfP₃Se₃ octahedron, angles 83 to 94°]", "P": "3 Hf at 2.54 Å and 3 Sc at 2.57 Å", "Se": "3 Hf at 2.79 Å and 3 Sc at 2.87 Å"}, "lowest_mixture_of_other_formulas": [{"formula": "Sc5Se6", "space_group": "C2/m", "share_of_atoms": 0.393, "formation_energy_eV_per_atom": -1.941, "structure_is_from": "Alexandria"}, {"formula": "HfP", "space_group": "P6_3/mmc", "share_of_atoms": 0.286, "formation_energy_eV_per_atom": -1.437, "structure_is_from": "the Materials Project"}, {"formula": "Hf3P2", "space_group": "Pnma", "share_of_atoms": 0.179, "formation_energy_eV_per_atom": -1.26, "structure_is_from": "the Materials Project"}, {"formula": "Sc2PSe", "space_group": "P6_3/mmc", "share_of_atoms": 0.143, "formation_energy_eV_per_atom": -1.861, "structure_is_by_analogy": true}], "energy_above_that_mixture_meV_per_atom": 101}, "notes_on_the_results": {"notes": ["Through its 3 P and 3 Se, Sc shares a face with 1 Hf, edges with 6 Sc and 3 Hf, and corners with 9 Hf. Through its 3 P and 3 Se, Hf shares a face with 1 Sc, edges with 3 Sc and 6 Hf, and corners with 9 Sc.", "The formation energy is relative to hcp Sc (ferromagnetic in r²SCAN, unlike the real metal; the moments lower that metal by about 40 meV per Sc atom), hcp Hf, black P (measured enthalpies usually start from red P or else from white P, which lies higher) and trigonal Se.", "No lower state came from starting with parallel spins.", "It has no gap, as the valence and conduction bands overlap, by at least 0.39 eV.", "With spin–orbit coupling it has no gap, as the valence and conduction bands overlap by at least 0.44 eV. Without it there is none, as they overlap by at least 0.39 eV. The two overlaps come from different k-points, so a change in them needn't all be the coupling's."]}, "run_times": {"relaxation_and_ground_state": ["The learned potential PET-MAD, first guess at the structure, which DFT may not use (4 atoms): 12 s on 4 vCPUs (Intel Xeon).", "r²SCAN single point, 4 runs (4 atoms): from 7 s (500 k-points, light settings) to 12 s (500 k-points, spin-polarised, light settings) on 4 vCPUs (AMD EPYC), summing to 40 s.", "r²SCAN relaxation (4 atoms, 500 k-points, 5 steps): 14 s on 4 vCPUs (AMD EPYC).", "r²SCAN relaxation (4 atoms, 2,916 k-points, 4 steps): 13 s on 16 vCPUs (AMD EPYC).", "r²SCAN single point with band energies, 2 runs (4 atoms, 578 k-points): 9 s (bands at 16 k-points) and 18 s (bands at 300 k-points) on 4 vCPUs (AMD EPYC).", "r²SCAN single point with band energies (4 atoms, 578 k-points, bands at 1,032 k-points): 13 s on 16 vCPUs (AMD EPYC).", "r²SCAN single point with density of states (4 atoms, 2,048 k-points): 23 s on 4 vCPUs (AMD EPYC).", "r²SCAN+SOC single point with density of states (4 atoms, 2,048 k-points): 24 s on 16 vCPUs (AMD EPYC).", "r²SCAN+SOC single point with band energies (4 atoms, 2,048 k-points, bands at 10 k-points): 19 s on 16 vCPUs (AMD EPYC).", "Together these used 26 vCPU-minutes."]}}